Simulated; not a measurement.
{"formula": "Ta2FePtSn2", "space_group": "I-42d", "property": "point defect", "of": {"defect": "Fe vacancy"}, "method": {"name": "HSE06 supercell at one k-point, with the atoms held where r²SCAN left them after a search in PBEsol, and corrected for its size", "program": "VASP 6.6.1, with our DFT code for the band gap and the permittivities, and pydefect 0.10.1 for the correction"}, "notes": ["Charges from +2 to −2 were calculated, in a supercell of 60 atoms whose images lie 11.4 Å apart. There, at one mean-value k-point, away from Γ, VASP relaxed eleven defect structures with PBEsol, and then, with r²SCAN, the best at each charge that the defect held. A relaxation stops, often at its first step in the second functional, once it is predicted to gain under 4 meV more in the first or 8 meV in the second, and that gain is counted. One that runs out of steps may have up to 50 meV left. The size correction (after Kumagai and Oba) uses a static permittivity of 31 to 32 by axis.", "Each charge's spin was chosen at a k-point that splits degenerate levels, and in PBEsol unless another came close there, so a higher one may be the true one.", "HSE06 may make the gap of a non-magnetic compound of Fe far too wide, as it does pyrite's by over 1 eV, so levels may lie nearer one edge or both than is given.", "The remaining notes are on the crystal's structure and ground state.", "r²SCAN puts the magnetic metals Cr, Fe and Co too low in energy beside many of their compounds, so one that has been made can seem unstable, most of all where that element is among its competing phases.", "In an intermetallic compound, boride, carbide or silicide of a transition metal, the gap in r²SCAN can be too wide as well as too narrow."], "caution": "Some of these results are doubtful; see the notes after them.", "structure": {"cell": {"a": 6.107, "c": 12.094}, "sites": [["Ta", "8d", 0.2348, 0.25, 0.125], ["Fe", "4a", 0, 0, 0], ["Pt", "4b", 0, 0, 0.5], ["Sn", "8d", 0.7638, 0.25, 0.125]], "relaxed_in": "r²SCAN", "starting_structure": "a calculated one from the Open Quantum Materials Database"}, "values": {"host_band_gap_eV": 1.4, "stable_charges": null, "transition_levels": [{"charges": "+1/0", "above_valence_band_eV": null, "below_conduction_band_eV": null}, {"charges": "0/-1", "above_valence_band_eV": null, "below_conduction_band_eV": null}]}, "ground_state": {"method": "r²SCAN", "program": "our DFT code", "energy_above_hull_meV_per_atom": 9, "magnetic_order": "none"}, "notes_on_the_results": {"notes": ["VASP then ran HSE06 on five of the defect's structures and on the perfect cell, with the atoms held. Those are the states that were stable in r²SCAN or might become so, and the hybrid hasn't tested any other charge. The valence-band top is the perfect cell's highest level, moved by r²SCAN's step from its k-point to the true top, and the gap of 1.4 eV is HSE06's by our DFT code. These values leave out spin–orbit coupling, which narrows the ground state's gap by 0.05 eV.", "A carrier is widely spread in the hybrid. In so small a cell its exchange with itself and the size correction then make its level too deep, so that isn't settled.", "As the Fermi level rises through the gap, the defect's charge seems to go from +1 to 0, then −1. (+1/0) isn't settled, and came out 1.08 eV above the valence-band top and 0.32 eV below the conduction-band bottom. (0/−1) isn't settled, and came out 1.19 eV above the valence-band top and 0.21 eV below the conduction-band bottom.", "Counting from the valence-band top, the study from r²SCAN's energies, in the same gap, has (+2/+1) at 1.05 eV; (+1/0) at 1.13 eV; (0/−1) at 1.23 eV.", "At a charge of 0, with two unpaired electrons, its 4 nearest Ta (at first 2.58 Å away) move by under 0.05 Å on average, and its 4 nearest Sn (at first 2.59 Å away) move about 0.1 Å inwards. At a charge of −1, with one unpaired electron, its 4 nearest Ta (at first 2.58 Å away) move about 0.05 Å inwards, and its 4 nearest Sn (at first 2.59 Å away) move about 0.1 Å inwards. At a charge of +1, with one unpaired electron, its 4 nearest Ta (at first 2.58 Å away) move by under 0.05 Å on average, and its 4 nearest Sn (at first 2.59 Å away) move about 0.1 Å inwards.", "At a charge of +1, 0 and −1 a carrier has a wide orbital, which in so small a cell gains up to 0.12 eV too much by exchange with itself, so it may be bound that much less.", "At a charge of +1, 0 and −1 the host's own atoms have taken moments in the hybrid, which the runs without spin lack. That can make it far too stable, so these levels and energies can't be trusted. This method has missed carriers that trap themselves on low-spin Co in its oxides, so it may miss one on Fe and Pt here, and a level near a band edge may in truth be deeper.", "In r²SCAN another spin lay about as low at a charge of 0. The hybrid wasn't run with that spin, so such a charge may be more stable than it seems here.", "The remaining notes are on the crystal's structure and ground state.", "The crystal lies 9 meV per atom above another structure of this formula, one from our own calculations in space group R3m."], "on_the_method": {"known_error": "This sort of defect wasn't checked systematically, but donors' levels deeper than 0.1 eV were 0.3 eV from measured ones on average, and anion vacancies' 0.5 eV."}}, "run_times": {"this_property": ["Our DFT code, r²SCAN single point (12 atoms, 75 k-points): 12 s on 4 vCPUs (AMD EPYC).", "Our DFT code, HSE06 single point with band energies (12 atoms, 75 k-points, bands at 3 k-points): 88 s on 16 vCPUs (AMD EPYC).", "Our DFT code, r²SCAN single point with band energies (12 atoms, 75 k-points, bands at 4 k-points): 9 s on 4 vCPUs (AMD EPYC).", "Our DFT code, r²SCAN DFPT Γ-point phonons, permittivity and Born charges with their ground state (12 atoms, 5×5×5 k-mesh, further k-points of its own for the field's response): 99 s on 16 vCPUs (AMD EPYC).", "pydefect, finite-size charge corrections, 16 runs: 2 to 4 s each on 4 vCPUs, summing to 38 s.", "Its runs, timed or not, include those on the perfect crystal, and the semilocal search for the defect's structures."]}}